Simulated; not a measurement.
{"formula": "CH6CaN2O10Re2", "space_group": "P-1", "property": "electric field gradients and quadrupole couplings", "method": {"name": "r²SCAN+rVV10", "program": "dft", "known_error": "In our tests on 74 crystals, 83 quadrupole couplings of various elements lay typically 10% from the measured ones, and within 25% four times in five, though small ones can be far off."}, "notes": ["The gradients are for atoms at rest. Vzz is the tensor's principal value of largest size. A coupling is the size of eQVzz/h, for the isotope's tabulated quadrupole moment Q (Stone, IAEA, INDC(NDS)-0833, 2021). A site's number counts its element's sites in the structure's order. The gradients are calculated with harder PAW data than usual, which can change the gradients at elements other than Re by about a tenth.", "Spin–orbit coupling is left out, which can move the gradients at and beside Re. In our tests it moved some heavy elements' by next to nothing, and Bi's in Bi₂Se₃ by over half.", "Our tests had no ²H, and no ¹⁴N in a molecule. Where water or a CH₃, NH₃ or NH₄ group turns, a measured coupling is an average, and can be far smaller.", "The remaining notes are on the crystal's structure and ground state.", "The gap in r²SCAN+rVV10 is typically 20 to 30% too narrow, by our tests."], "caution": "Some of these results are doubtful; see the notes after them.", "values": {"sites": {"Ca": {"Vzz_1e21_V_per_m2": 0.75, "asymmetry": 0.67, "isotope": "43Ca", "quadrupole_coupling_size_MHz": 0.742, "highest_NQR_line_MHz": 0.152}, "Re1": {"Vzz_1e21_V_per_m2": -6.41, "asymmetry": 0.76, "Vzz_axis": "at 82° to its shortest bond (to O)", "isotope": "187Re", "quadrupole_coupling_size_MHz": 301, "highest_NQR_line_MHz": 82.8}, "Re2": {"Vzz_1e21_V_per_m2": -4.46, "asymmetry": 0.73, "Vzz_axis": "at 14° to its shortest bond (to O)", "isotope": "187Re", "quadrupole_coupling_size_MHz": 209, "highest_NQR_line_MHz": 57.8}, "C": {"Vzz_1e21_V_per_m2": 3.92, "asymmetry": 0.1}, "O1": {"Vzz_1e21_V_per_m2": 2.86, "asymmetry": 0.26, "isotope": "17O", "quadrupole_coupling_size_MHz": 1.77, "highest_NQR_line_MHz": 0.525}, "O2": {"Vzz_1e21_V_per_m2": 13.1, "asymmetry": 0.9, "isotope": "17O", "quadrupole_coupling_size_MHz": 8.1, "highest_NQR_line_MHz": 2.18}, "O3": {"Vzz_1e21_V_per_m2": 2.79, "asymmetry": 0.23, "isotope": "17O", "quadrupole_coupling_size_MHz": 1.73, "highest_NQR_line_MHz": 0.513}, "O4": {"Vzz_1e21_V_per_m2": 2.75, "asymmetry": 0.38, "isotope": "17O", "quadrupole_coupling_size_MHz": 1.7, "highest_NQR_line_MHz": 0.498}, "O5": {"Vzz_1e21_V_per_m2": 3.18, "asymmetry": 0.33, "isotope": "17O", "quadrupole_coupling_size_MHz": 1.97, "highest_NQR_line_MHz": 0.579}, "O6": {"Vzz_1e21_V_per_m2": -14.5, "asymmetry": 0.79, "isotope": "17O", "quadrupole_coupling_size_MHz": 8.97, "highest_NQR_line_MHz": 2.45}, "O7": {"Vzz_1e21_V_per_m2": 3.16, "asymmetry": 0.26, "isotope": "17O", "quadrupole_coupling_size_MHz": 1.96, "highest_NQR_line_MHz": 0.58}, "O8": {"Vzz_1e21_V_per_m2": 2.16, "asymmetry": 0.37, "isotope": "17O", "quadrupole_coupling_size_MHz": 1.34, "highest_NQR_line_MHz": 0.391}, "O9": {"Vzz_1e21_V_per_m2": 3.17, "asymmetry": 0.29, "isotope": "17O", "quadrupole_coupling_size_MHz": 1.96, "highest_NQR_line_MHz": 0.58}, "O10": {"Vzz_1e21_V_per_m2": 2.92, "asymmetry": 0.16, "isotope": "17O", "quadrupole_coupling_size_MHz": 1.81, "highest_NQR_line_MHz": 0.54}, "N1": {"Vzz_1e21_V_per_m2": -7.44, "asymmetry": 0.27, "isotope": "14N", "quadrupole_coupling_size_MHz": 3.67, "highest_NQR_line_MHz": 3.0}, "N2": {"Vzz_1e21_V_per_m2": -8.48, "asymmetry": 0.21, "isotope": "14N", "quadrupole_coupling_size_MHz": 4.19, "highest_NQR_line_MHz": 3.36}, "H1": {"Vzz_1e21_V_per_m2": 3.5, "asymmetry": 0.18, "isotope": "2H", "quadrupole_coupling_size_MHz": 0.242, "highest_NQR_line_MHz": 0.192}, "H2": {"Vzz_1e21_V_per_m2": 3.92, "asymmetry": 0.12, "isotope": "2H", "quadrupole_coupling_size_MHz": 0.271, "highest_NQR_line_MHz": 0.211}, "H3": {"Vzz_1e21_V_per_m2": 3.44, "asymmetry": 0.18, "isotope": "2H", "quadrupole_coupling_size_MHz": 0.238, "highest_NQR_line_MHz": 0.189}, "H4": {"Vzz_1e21_V_per_m2": 3.71, "asymmetry": 0.13, "isotope": "2H", "quadrupole_coupling_size_MHz": 0.256, "highest_NQR_line_MHz": 0.201}, "H5": {"Vzz_1e21_V_per_m2": 3.54, "asymmetry": 0.16, "isotope": "2H", "quadrupole_coupling_size_MHz": 0.245, "highest_NQR_line_MHz": 0.193}, "H6": {"Vzz_1e21_V_per_m2": 3.55, "asymmetry": 0.18, "isotope": "2H", "quadrupole_coupling_size_MHz": 0.246, "highest_NQR_line_MHz": 0.195}}}, "structure": {"cell": {"a": 7.212, "b": 8.977, "c": 8.897, "alpha": 110.88, "beta": 90.24, "gamma": 105.15}, "sites": [["Ca", "2i", 0.075, 0.2169, 0.4851], ["Re", "2i", 0.2141, 0.6677, 0.8328], ["Re", "2i", 0.3418, 0.618, 0.3541], ["C", "2i", 0.2572, 0.1215, 0.7604], ["O", "2i", 0.1272, 0.7619, 0.7215], ["O", "2i", 0.123, 0.0649, 0.6453], ["O", "2i", 0.0995, 0.4563, 0.7543], ["O", "2i", 0.1715, 0.7585, 0.0312], ["O", "2i", 0.2184, 0.4698, 0.4278], ["O", "2i", 0.2312, 0.0933, 0.2607], ["O", "2i", 0.2499, 0.7881, 0.4266], ["O", "2i", 0.3159, 0.5396, 0.1464], ["O", "2i", 0.4163, 0.3211, 0.5759], ["O", "2i", 0.4614, 0.7039, 0.8252], ["N", "2i", 0.24, 0.2306, 0.9034], ["N", "2i", 0.4196, 0.0732, 0.7405], ["H", "2i", 0.1288, 0.2807, 0.9108], ["H", "2i", 0.1835, -0.0169, 0.1783], ["H", "2i", 0.3509, 0.2899, 0.9922], ["H", "2i", 0.3343, 0.1574, 0.2199], ["H", "2i", 0.4256, 0.983, 0.6349], ["H", "2i", 0.4665, 0.8775, 0.1738]], "relaxed_in": "r²SCAN+rVV10", "starting_structure": "a calculated one from the Materials Project"}, "ground_state": {"method": "r²SCAN+rVV10", "program": "dft", "energy_above_hull_meV_per_atom": 41, "magnetic_order": "none"}, "notes_on_the_results": {"notes": ["By Löwdin's projections, Re1's d orbitals hold 4.59 electrons, and dxy + dx²−y² − (dxz + dyz)/2 − dz² is −0.01, with z along the axis of Vzz; Re2's d orbitals hold 4.59 electrons, and dxy + dx²−y² − (dxz + dyz)/2 − dz² is −0.03, with z along the axis of Vzz. These counts move charge from anions to cations, so they compare only between sites with like neighbours, and to about 0.03 electron. A positive imbalance makes Vzz more positive, but uneven p orbitals, which aren't counted, often outweigh it.", "Where the asymmetry is near 1, Vzz's sign and axis say little."]}, "run_times": {"this_property": ["r²SCAN+rVV10 single point with electric field gradients (44 atoms, 80 k-points, 800 eV cutoff): 85 s on 16 vCPUs (AMD EPYC).", "r²SCAN+rVV10 single point (44 atoms, 80 k-points): 41 s on 16 vCPUs (AMD EPYC).", "Together these used 34 vCPU-minutes."]}}